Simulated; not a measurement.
{"formula": "Mg6Ag3Zn", "space_group": "P2_1/m", "property": "electric field gradients and quadrupole couplings", "method": {"name": "r²SCAN", "program": "dft", "known_error": "In our tests on 74 crystals, 83 quadrupole couplings of various elements lay typically 10% from the measured ones, and within 25% four times in five, though small ones can be far off."}, "caution": "Some of these results are doubtful; see the notes after them.", "values": {"sites": null}, "structure": {"cell": {"a": 8.169, "b": 4.721, "c": 10.017, "beta": 105.94}, "sites": [["Mg", "2e", 0.038, 0.25, 0.4059], ["Mg", "2e", 0.2529, 0.25, -0.0074], ["Mg", "2e", 0.3484, 0.25, 0.3018], ["Mg", "2e", 0.4329, 0.25, 0.6057], ["Mg", "2e", 0.6578, 0.25, 0.1957], ["Mg", "2e", 0.8613, 0.25, 0.81], ["Ag", "2e", 0.1432, 0.25, 0.7018], ["Ag", "2e", 0.7385, 0.25, 0.5114], ["Ag", "2e", 0.9595, 0.25, 0.1061], ["Zn", "2e", 0.5559, 0.25, 0.8934]], "relaxed_in": "r²SCAN", "starting_structure": "a calculated one from the Alexandria database"}, "ground_state": {"method": "r²SCAN", "program": "dft", "energy_above_hull_meV_per_atom": 27, "magnetic_order": "none"}, "notes_on_the_results": {"notes": ["The gradients are for atoms at rest. Vzz is the tensor's principal value of largest size, in 10²¹ V/m², and η its asymmetry. C_Q is the size of eQVzz/h, for ⁶⁷Zn, which has spin 5/2 and Q = +122 mb (Stone, IAEA, INDC(NDS)-0833, 2021). A site's number counts its element's sites in the structure's order. None is given as a value, since a gradient at Zn didn't settle.", "The gradient at Zn didn't settle, since its Vzz of about +0.65 changes by 0.29 on a coarser mesh of k-points.", "Vzz at other sites: Mg1 +0.37, Mg2 −0.20, Mg3 −0.11, Mg4 +0.20 (with η = 0.99, so of unsure sign), Mg5 −0.20 (with η = 0.93, so of unsure sign), Mg6 +0.17, Ag1 +1.26, Ag2 +0.54, Ag3 −0.71. Vzz at Mg3, Mg5, Ag2 and Ag3 is unsure, since it changes much with the k-points.", "At another element's site that isn't called unsure, a coarser mesh of k-points may change the gradient by up to a quarter, or by 0.04 × 10²¹ V/m² where it is small."]}, "run_times": {"this_property": ["r²SCAN single point with electric field gradients, 2 runs (20 atoms): 14 s (240 k-points) and 58 s (540 k-points) on 16 vCPUs."]}}